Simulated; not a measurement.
{"material": "amorphous Si₇₆N₂₄ at 2.615 g/cm³", "nominal_atomic_percent": {"N": 24.0, "Si": 76.0}, "how_its_cells_were_made": "Learned potentials (NEPs) cooled 6 melts of about 100 atoms (starting temperature 2800 to 3300 K) at 5 to 320 K/ps, at the stated density. Of several coolings of each, the amorphous one of lowest energy was annealed by the learned potential PET-MAD. The amorphous ones were 6 from NEP89. VASP, in r²SCAN+rVV10 without spin, then relaxed each glass's atoms at 0 K. Springs hindered gas molecules from forming while it was hot. The density is an input. So fast a quench leaves far more dangling bonds than a real film has, and the composition may really crystallise or unmix.", "cell": "Number 1 of 6. One cell's values scatter about the glass's.", "atoms_in_the_cell": {"N": 24, "Si": 76}, "structure": {"method": "A learned potential's quench, last relaxed in r²SCAN+rVV10 by our DFT code.", "cubic_cell_side_angstrom": 11.62, "positions_angstrom": {"N": [[0.01, 7.32, 7.97], [2.52, 7.51, 9.56], [8.63, 8.06, 1.2], [6.7, 6.31, 0.0], [5.74, 0.88, 0.51], [11.42, 8.94, 5.75], [6.1, 2.42, 2.88], [9.19, 6.78, 10.34], [3.1, 0.77, 0.04], [8.98, 5.28, 1.18], [3.65, 1.02, 2.39], [1.73, 9.5, 7.68], [4.73, 5.99, 8.7], [4.49, 5.38, 5.97], [7.01, 5.92, 6.89], [0.48, 5.7, 10.07], [6.8, 4.46, 9.51], [3.15, 5.25, 11.0], [2.21, 5.75, 7.49], [9.77, 4.03, 10.42], [8.25, 1.17, 1.76], [2.17, 10.13, 10.38], [7.27, 3.35, 0.36], [6.53, 3.61, 5.31]], "Si": [[3.35, 4.97, 4.67], [3.09, 2.66, 5.1], [7.02, 9.39, 8.38], [6.48, 6.29, 3.5], [8.54, 8.44, 5.02], [10.12, 2.58, 9.46], [8.45, 5.07, 2.88], [8.11, 7.42, 9.05], [1.46, 5.41, 11.49], [0.69, 10.89, 1.62], [0.62, 1.9, 10.34], [8.52, 6.87, 6.82], [2.73, 9.15, 9.04], [6.15, 5.28, 5.54], [8.99, 1.95, 5.27], [10.48, 10.13, 10.69], [6.34, 4.59, 11.2], [1.35, 7.39, 1.12], [0.96, 3.25, 0.71], [9.51, 8.17, 2.75], [11.51, 7.0, 2.95], [8.27, 11.25, 7.92], [0.21, 3.11, 7.74], [3.8, 5.1, 7.53], [3.29, 7.91, 2.39], [8.38, 11.08, 2.05], [7.42, 3.13, 8.58], [6.34, 8.43, 4.44], [4.74, 9.85, 7.95], [0.94, 8.05, 4.8], [10.49, 5.95, 7.49], [10.36, 5.54, 9.77], [7.31, 0.56, 6.04], [6.78, 1.98, 1.33], [3.88, 6.58, 10.1], [4.73, 1.65, 3.7], [8.4, 6.64, 0.29], [1.1, 1.62, 4.3], [1.62, 6.0, 5.81], [8.08, 1.21, 9.65], [10.26, 10.08, 5.12], [0.98, 9.39, 11.51], [9.0, 3.76, 0.33], [7.39, 3.13, 3.88], [4.32, 11.62, 1.0], [10.65, 4.91, 3.73], [11.42, 4.58, 5.9], [6.44, 10.08, 2.85], [2.4, 0.26, 10.19], [2.25, 11.58, 3.16], [5.65, 11.35, 4.64], [4.32, 5.74, 2.61], [2.21, 11.05, 6.94], [4.55, 9.55, 5.62], [4.81, 9.31, 1.33], [9.36, 3.34, 7.2], [3.99, 2.62, 7.34], [2.73, 9.42, 4.17], [0.1, 8.94, 7.43], [10.45, 10.62, 8.41], [5.59, 7.68, 11.32], [6.23, 2.53, 6.68], [1.31, 6.54, 8.77], [0.28, 0.7, 7.64], [4.18, 4.37, 0.52], [11.44, 2.9, 2.75], [6.61, 9.63, 10.6], [11.08, 0.51, 0.13], [10.94, 0.68, 5.52], [10.4, 10.29, 2.83], [6.47, 5.91, 8.57], [3.01, 2.22, 0.99], [4.19, 0.51, 8.64], [9.8, 1.91, 1.43], [8.56, 9.58, 0.28], [6.06, 0.32, 10.5]]}}, "density": {"method": "It's an input.", "g_per_cm3": 2.62}, "pressure": {"method": "The static pressure at that density, in r²SCAN+rVV10 by our DFT code.", "known_error": "It was within 1.5 GPa of VASP's in 19 films. It depends on the quench, and isn't a prediction of a deposited film's stress.", "gpa": 1.1}, "thermal_conductivity": {"method": "Calculated by the harmonic theory of Allen and Feldman, in r²SCAN+rVV10 without spin, by our plane-wave PAW DFT code. That relaxed the cell's atoms again at its volume, to 0.003 eV/Å, and found its force constants by perturbation theory, at 500 eV and the k-point (¼, ¼, ¼). They were interpolated to 4×4×4 wavevectors. The long-ranged forces of the Born charges are left out in this cell, where the filled and empty levels at that k-point, which may be a defect's, lie within 0.5 eV, and the levels there are smeared by 0.05 eV. A mode's diffusivity sums its couplings to the others by the heat flux, and we gave that sum's delta function a Gaussian's standard deviation of 1.3 meV, which is four spacings of the lower half of the modes. The modes have Bose–Einstein statistics, and the structure is frozen at every temperature. Anharmonicity, the long free paths of sound waves, any electrons' heat and a film's interfaces are left out.", "known_error": "It failed its check, and can read far too low. For 17 films of silicon nitride, silicon and carbon at room temperature, it gave a median 0.7 of the measured value, and 0.4 to 1.0 for eight in ten. It told them apart no better than one constant does. Hydrogenated silicon came out at a third of the measured value, and a bulk diamond-like carbon at under a tenth. Three carbon films read 0.8 to 1.5 at room temperature, and 0.4 to 0.9 at 100 K.", "cautions": ["Some of these results are doubtful; see the notes after them."], "at_300_k_w_per_m_k": 0.852, "along_x_y_and_z_at_300_k_w_per_m_k": [0.893, 0.841, 0.823], "by_temperature_w_per_m_k": {"100 K": 0.449, "150 K": 0.628, "200 K": 0.738, "250 K": 0.807, "300 K": 0.852, "400 K": 0.904, "500 K": 0.931, "600 K": 0.946}, "notes_on_the_results": {"cautions": ["In this cell, halving or doubling the Gaussian changes the value at 100 K by 15%."]}}, "run_times": ["r²SCAN+rVV10 relaxation, perturbation theory and Allen–Feldman sums in our DFT code (100 atoms): 654 s on 16 vCPUs (AMD EPYC)."]}